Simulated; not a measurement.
{"formula": "Ta2VRu3", "space_group": "Cmmm", "property": "plasma frequency and Fermi velocity", "method": {"name": "r²SCAN", "program": "The DFT code and BoltzTraP2 26.3.1", "known_error": "In our tests on 28 metals, its plasma frequencies missed the measured ones by 13% in the median and were mostly too high, most of all in the magnets Fe and FeSn, at 1.7 and 2.6 times the measured."}, "notes": ["BoltzTraP2 interpolated the bands from 3680 irreducible k-points. The sums over the Fermi surface are at 300 K, without spin–orbit coupling. The plasma frequency is Drude's, unscreened. All electrons are taken to have one mean free path λ, which isn't calculated. Correlations that make electrons heavier are left out.", "These are the figures of the magnetic order that is given, and can change much with that order.", "The remaining notes are on the crystal's structure and ground state.", "r²SCAN can give a metal moments that are too large, or that the real one lacks, and can choose the wrong order."], "caution": "The crystal's structure or ground state is in some doubt; see the notes after the results.", "structure": {"cell": {"a": 4.405, "b": 13.69, "c": 2.986}, "sites": [["Ta", "4i", 0, 0.3299, 0], ["V", "2a", 0, 0, 0], ["Ru", "2c", 0.5, 0, 0.5], ["Ru", "4j", 0, 0.1496, 0.5]], "relaxed_in": "r²SCAN", "starting_structure": "a calculated one from the Alexandria database"}, "values": {"plasma_frequency_eV": 4.48, "rms_fermi_velocity_1e5_m_per_s": 3.68, "resistivity_times_mean_free_path_1e-16_ohm_m2": 9.79, "lowest_plasma_frequency_eV": 2.63, "highest_plasma_frequency_eV": 5.27, "resistivity_times_mean_free_path_along_best_axis_1e-16_ohm_m2": 6.88, "resistivity_times_mean_free_path_along_worst_axis_1e-16_ohm_m2": 29.7}, "ground_state": {"method": "r²SCAN", "program": "dft", "energy_above_hull_meV_per_atom": 99, "magnetic_order": "antiferromagnetic", "kind_of_order_is_decided_in_this_method": false}, "notes_on_the_results": {"notes": ["The plasma frequency is 5.27 eV along c, 5.06 along a and 2.63 along b, with a root mean square of 4.48. On their own k-mesh, these sums have 0.85 states per eV and atom at the Fermi level.", "The resistivity times λ is 6.88 × 10⁻¹⁶ Ω m² along c, 7.86 along a and 29.7 along b, with a harmonic mean of 9.79.", "The remaining notes are on the crystal's structure and ground state.", "The magnetic order is undecided, since the lowest states are too close to rank with confidence."]}, "run_times": {"this_property": ["r²SCAN single point with band energies, 21 runs (12 atoms, 504 k-points, spin-polarised): from 29 s (bands at 341 k-points) to 81 s (bands at 320 k-points) on 16 vCPUs, summing to 18 min.", "BoltzTraP2, band interpolation and Boltzmann transport, 4 runs (12 atoms): from 6 s (36 bands, 90 irreducible k-points) to 18 s (38 bands, 1,364 irreducible k-points) on 4 vCPUs (AMD EPYC), summing to 41 s.", "BoltzTraP2, band interpolation and Boltzmann transport (12 atoms, 40 bands, 3,680 irreducible k-points): 2.0 min on 32 vCPUs (AMD EPYC).", "Together these used 5.9 vCPU-hours."]}}